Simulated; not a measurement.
{"material": "amorphous Fe₇₅B₁₅Hf₁₀", "nominal_atomic_percent": {"B": 15.0, "Fe": 75.0, "Hf": 10.0}, "how_its_cells_were_made": "The learned potential PET-OMat-S 1.0 cooled 4 melts of about 100 atoms (starting temperature 3500 to 4200 K) at 96 to 120 K/ps, with its pressure corrected to DFT's, to 45% of their starting temperature, and then to 300 K in a few ps. VASP, in r²SCAN at one k-point, with collinear spin from a ferromagnetic start, then relaxed each glass's atoms and volume at 0 K. So fast a quench leaves more disorder than a real glass has, and the composition may really crystallise or unmix.", "cell": "Number 2 of 4. One cell's values scatter about the glass's.", "atoms_in_the_cell": {"B": 16, "Fe": 77, "Hf": 10}, "structure": {"method": "A learned potential's quench, relaxed in r²SCAN by VASP.", "cubic_cell_side_angstrom": 10.672, "positions_angstrom": {"B": [[7.01, 1.59, 5.13], [2.77, 7.89, 7.91], [6.15, 5.3, 7.12], [9.76, 5.13, 8.33], [1.28, 5.96, 1.3], [1.21, 8.71, 8.16], [9.7, 8.03, 0.04], [0.92, 6.23, 5.36], [4.1, 8.9, 0.38], [3.26, 0.48, 3.13], [0.35, 7.85, 9.56], [2.85, 8.38, 4.38], [5.82, 9.47, 0.37], [8.58, 10.38, 8.55], [1.12, 10.51, 8.18], [3.94, 1.98, 3.65]], "Fe": [[9.93, 9.52, 4.85], [6.9, 9.04, 2.26], [7.6, 1.97, 8.7], [3.13, 10.17, 7.67], [2.28, 9.14, 9.87], [1.52, 9.87, 3.51], [0.82, 7.97, 0.96], [0.16, 10.45, 1.35], [6.5, 3.03, 6.73], [10.23, 3.39, 3.77], [2.08, 1.76, 7.33], [7.89, 6.98, 0.41], [0.91, 3.89, 8.25], [7.33, 6.56, 2.76], [10.42, 9.79, 9.68], [5.15, 5.47, 2.99], [9.8, 7.42, 5.86], [1.18, 5.13, 3.33], [3.46, 3.94, 3.83], [10.21, 1.25, 8.17], [4.33, 0.17, 10.23], [3.52, 3.14, 10.37], [7.54, 4.22, 3.07], [6.45, 6.25, 9.09], [9.88, 3.21, 9.9], [2.5, 10.22, 1.32], [7.9, 2.78, 0.85], [2.36, 5.96, 6.91], [8.07, 4.66, 9.57], [4.69, 5.35, 10.54], [4.39, 6.18, 7.91], [1.97, 3.94, 5.72], [6.73, 5.47, 5.01], [5.76, 3.12, 4.39], [4.07, 2.24, 5.94], [4.51, 4.84, 5.85], [0.02, 2.38, 6.0], [2.02, 1.67, 4.73], [10.43, 4.82, 6.23], [1.21, 4.05, 0.29], [9.01, 0.91, 10.36], [5.58, 7.36, 1.03], [3.99, 8.08, 6.3], [9.07, 3.32, 7.55], [5.85, 2.42, 10.35], [8.68, 0.86, 6.27], [8.36, 3.35, 5.23], [3.4, 10.3, 5.08], [8.2, 5.5, 6.9], [7.77, 1.93, 3.26], [7.81, 7.82, 4.78], [7.81, 9.28, 6.73], [10.42, 5.94, 10.08], [0.9, 0.08, 6.03], [3.3, 3.86, 8.0], [0.91, 7.47, 3.69], [6.72, 4.95, 0.9], [10.27, 0.97, 3.82], [5.65, 4.01, 8.68], [8.61, 0.19, 2.02], [10.11, 9.43, 7.31], [5.51, 0.66, 3.76], [6.32, 7.34, 6.74], [3.0, 6.3, 4.57], [4.63, 9.77, 2.16], [1.54, 8.28, 6.02], [4.02, 1.48, 1.44], [6.56, 10.61, 9.2], [6.4, 0.7, 1.23], [0.35, 6.73, 7.75], [3.14, 4.79, 1.58], [9.29, 5.72, 4.25], [7.67, 10.29, 4.3], [4.57, 1.65, 8.36], [8.05, 9.39, 0.04], [10.04, 2.23, 1.55], [5.51, 3.14, 2.04]], "Hf": [[5.06, 8.46, 8.92], [1.52, 1.35, 10.05], [9.56, 5.05, 1.59], [8.61, 7.64, 8.6], [5.72, 10.66, 6.47], [9.39, 8.28, 2.53], [3.09, 7.46, 2.06], [1.77, 2.37, 2.32], [2.38, 6.28, 9.77], [5.35, 8.08, 4.17]]}}, "density": {"method": "The volume that VASP's r²SCAN gave after the learned potential's quench.", "known_error": "Against 31 measured amorphous metals it was 3% high on average, and its root-mean-square error in a change was 9%.", "g_per_cm3": 8.55}}